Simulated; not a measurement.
{"formula": "ScIr2Al", "space_group": "Fm-3m", "property": "optical response and colour of a metal", "method": {"name": "r²SCAN", "program": "dft", "known_error": "In our tests on 21 metals, its reflectance near 633 nm missed the measured one by 4 percentage points in the median, but by 19 to 28 in copper, TiN and AuAl₂, and in an earlier test by 38 in VN."}, "notes": ["The spectrum is that of independent particles, without local fields or spin–orbit coupling. The free electrons' damping isn't calculated, but taken as 0.1 eV. The transitions between bands are smeared by 0.1 eV, and their lifetimes, which would smooth peaks and dips, are left out.", "A reflectance is a flat surface's at normal incidence, and the colour is that of its mirror reflection in daylight. They and ε are means over polarisations. The film is free-standing and has that mean ε, and the sunlight is AM1.5G. The sphere is far smaller than the wavelength, and a value for a range is a mean over photon energy. The dip is the lowest clear local minimum from 390 to 750 nm, and its place is only rough.", "The lowest plasmon is taken as the first energy at which ε₁ rises through zero with an ε₂ under 2, or under 5 if that zero is sharp. The strongest peak of energy loss can lie far higher. Over 8 eV ε₁ often grazes zero, so the plasmon can be many eV wide, and another zero could have counted. Its energy hasn't been tested against measurement."], "values": {"unscreened_plasma_energy_of_free_electrons_eV": 1.67, "lowest_plasmon_eV": 17.86, "interband_onset_eV": null, "reflectance_percent": {"450 nm": 32, "550 nm": 61, "633 nm": 61, "650 nm": 60}, "permittivity_at_633_nm": {"ε1": -1.6, "ε2": 31}, "dip_in_reflectance": {"wavelength_nm": 430, "reflectance_percent": 29}, "interband_ε2": {"0.5 eV": 33, "0.75 eV": 38, "1 eV": 42, "1.25 eV": 40, "1.5 eV": 36, "2 eV": 30, "3 eV": 7.8, "5 eV": 19}, "plasmonic_quality_−ε1/ε2_at_633_nm": 0.05, "colour_CIELAB": {"L*": 82, "a*": -8, "b*": 25, "C*": 26}, "sunlight_absorbed_by_an_opaque_piece_percent": 44, "daylight_through_a_10_nm_film_percent": 22, "absorption_of_a_small_sphere_in_water_um2_per_um3": {"400 to 700 nm": 17, "700 to 1350 nm": 3.3}, "mean_interband_ε2_from_800_to_2500_nm": 39}, "structure": {"cell": {"a": 6.2}, "sites": [["Sc", "4a", 0, 0, 0], ["Ir", "8c", 0.25, 0.25, 0.25], ["Al", "4b", 0.5, 0.5, 0.5]], "relaxed_in": "r²SCAN", "starting_structure": "a calculated one from the Open Quantum Materials Database"}, "ground_state": {"method": "r²SCAN", "program": "dft", "energy_above_hull_meV_per_atom": 0, "magnetic_order": "none"}, "notes_on_the_results": {"notes": ["The mean ε₁ first rises through zero at 0.16 eV, but with an ε₂ of 86 that is too damped to count as a plasmon. The lowest zero that is sharp, or has little loss, is the plasmon at 17.86 eV.", "Up to 8 eV, the mean ε₂ of the transitions between bands has local peaks of 42 at 1.0 eV, 13 at 3.4 eV and 19 at 5.0 eV. It is already over 1 at 0.3 eV, the lowest energy that is looked at, so no onset is given. A clear window, in which it stays under 1 just above the plasmon, is looked for only where the plasmon lies under 5 eV.", "Between 0.5 and 5 eV, a small sphere of it in water absorbs with its most prominent peak at 2.65 eV, where its cross-section for each volume is 32 μm² per μm³ and ε is −0.93 + 7.9i. The sphere's plasmon needs ε₁ near −3.5 and a small ε₂."]}, "run_times": {"this_property": ["r²SCAN single point with independent-particle optics (4 atoms, 1,024 k-points, 34 empty bands, k·p interpolation between the k-points): 3.5 min on 4 vCPUs (AMD EPYC)."]}}